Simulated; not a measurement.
{"material": "amorphous SiO₂/largely crystalline HfO₂ with an oxide layer of 50% Al and 50% Hg", "family": "dipole layers between amorphous silica and largely crystalline hafnia", "design": {"dopant": "Hg", "codopant": "Al", "share": 50}, "added_cations_1e14_per_cm2": {"Al": 3.63, "Hg": 3.63}, "method": "Learned potentials made this structure. NEP89 quenched the two films, and PET-MAD relaxed them, and then, with every mass set to 25 u, melted the middle of the stack at 5000 K, held it at 3200 K for 4.5 ps, cooled it to 1400 K in 9 ps and then to 100 K, and relaxed it. r²SCAN at 500 eV (PAW, Γ point, dipole correction) then relaxed it for up to 12 steps, towards 0.12 eV/Å. Atoms tagged 0 stayed where the potentials put them, and those tagged 2 moved as one body. The undoped stacks' and crystalline oxides' values were calculated beforehand in the DFT code, with the same PAW files. A threshold shift is the vacuum step of a blank, which is the same stack with a layer of HfO₂, less this stack's.", "check_against_measurements": "This method missed its check: for six elements, differences between mean shifts were 0.32 V off, where 0.25 was allowed and predicting no change gives 0.44. That supports a large change's direction, and not its size. The other quantities are unchecked. Measured with Al alone, in other stacks: +40 mV for each 10¹⁴/cm² (Suarez-Segovia et al., IEEE Electron Device Letters), and +0.12 V for 0.56 nm of its oxide (Zheng et al., IEEE Transactions on Electron Devices, 2022). No measured shift was compared for Hg.", "limits": "There is no silicon channel, gate metal or fixed charge, and the layer was put at the interface by hand. The potentials have no explicit long-range electrostatics. PET-MAD's energies favour large dipoles more than r²SCAN's do, so it probably exaggerates differences between layers. The slab's free faces can set its gap. The melt's height is fixed by an assumed volume for each oxide, which the added thickness mostly repeats.", "note": "This is one small glass. Its step scatters from glass to glass by 0.6 to 1.2 V, depending on the layer, so only the mean of many is a prediction. A state's shares are as the DFT code divides it among the atoms, and another division would give other shares.", "zero_of_the_shifts": "The blank only adds HfO₂ to HfO₂, which should shift nothing, yet its vacuum step lies 0.26 ± 0.05 V from that of the stack with no layer, for an unknown cause. So the zero of these shifts is unsure by about that much, and those from the blank were mostly more negative than the measured ones.", "threshold_shift_of_all_cells_V": {"mean": -0.323, "standard_error": 0.075, "cells": 103, "mean_from_the_stack_with_no_layer": -0.052}, "left_out_of_the_mean_because": "the gap was under 0.2 eV", "r2SCAN": {"vacuum_step_hafnia_less_silica_eV": -1.541, "slab_gap_eV": 0.037, "highest_filled_state_shares": {"Si": 0.03, "O": 0.84, "Hf": 0.01, "Al": 0.0, "Hg": 0.13}, "lowest_empty_state_shares": {"Si": 0.03, "O": 0.86, "Hf": 0.0, "Al": 0.0, "Hg": 0.1}, "threshold_shift_V": -0.3, "largest_force_left_eV_per_angstrom": 0.105, "dopants": {"Al": {"effective_coordination_number": 4.31, "oxygen_bond_angstrom": 1.789, "share_of_its_oxygens_on_Si": 0.4, "share_of_its_oxygens_on_Hf": 0.47}, "Hg": {"effective_coordination_number": 2.4, "oxygen_bond_angstrom": 2.261, "share_of_its_oxygens_on_Si": 0.56, "share_of_its_oxygens_on_Hf": 0.33}}, "Si_O_Si_bridges": 42, "oxygens_on_one_Si": 12, "O_O_bonds": 0}, "structure_from_the_learned_potentials": {"cell_angstrom": [10.5, 10.5, 29.0], "elements": "Si O O O O Si Si O O O Si O Si O O Si Si O Si Si O O O O O O O Si O O Si O O O O O O O Si O Si Si O O Si O Si O O O O Si O O O O Si O O O Si O O Si O O Si O O Si Si Si O O O O Hf O O Hf Hf O O O O O Hf O O O O O Hf O O O Hf O O O O O O Hf O O Hf Hf Hf O O O O O Hf O O Hf Hf Hf O O Hf O O Hf O O O O Hf Hf O O Hf O Hf O Hf Hf O Hf Hf O O Al Hg O Al Al O O O Hg Hg O O O O Hg Al O", "tags": "111110100100100011010101010011010011110010011010100100100001111001011011112111211211121112121122212211112122121221111112222221212122112222122222111111111111111111", "positions_angstrom": [[7.321, 2.926, 15.066], [6.057, 9.123, 12.792], [3.188, 8.737, 10.832], [9.667, 0.226, 12.96], [8.867, 2.624, 14.966], [1.683, 9.349, 6.021], [10.103, 5.878, 9.824], [3.358, 4.165, 8.616], [4.925, 0.256, 5.778], [9.023, 7.27, 15.519], [9.61, 0.079, 6.205], [5.833, 0.377, 8.245], [4.071, 1.394, 11.344], [0.012, 7.313, 8.897], [5.95, 8.423, 5.449], [5.747, 9.278, 8.515], [8.473, 2.983, 9.981], [3.514, 1.993, 9.981], [7.364, 8.308, 6.293], [6.443, 2.808, 12.261], [2.105, 6.207, 7.864], [0.154, 5.199, 16.009], [8.967, 1.576, 6.027], [8.789, 5.34, 13.981], [4.511, 8.769, 7.57], [5.794, 8.778, 10.046], [7.072, 8.589, 7.876], [4.584, 9.181, 5.976], [9.208, 1.862, 10.892], [2.783, 0.525, 11.974], [1.116, 0.447, 8.326], [4.791, 2.583, 12.249], [8.209, 4.13, 6.717], [3.106, 8.949, 5.298], [7.604, 9.43, 16.298], [10.0, 6.62, 11.316], [7.048, 3.32, 10.83], [7.826, 10.104, 11.084], [8.014, 2.541, 6.949], [8.266, 6.064, 8.618], [8.979, 8.622, 16.319], [0.682, 6.831, 7.492], [0.907, 7.991, 6.414], [0.928, 8.892, 12.055], [6.28, 9.682, 11.322], [1.533, 2.036, 8.311], [8.592, 0.767, 11.95], [8.243, 2.182, 8.521], [1.207, 5.227, 9.912], [2.145, 10.183, 7.333], [6.48, 2.259, 6.541], [1.983, 9.771, 11.164], [10.131, 0.107, 7.762], [10.202, 5.732, 6.836], [7.317, 1.528, 12.711], [7.892, 6.78, 6.124], [8.597, 5.654, 7.068], [3.987, 2.076, 7.351], [8.492, 9.428, 5.885], [2.138, 6.642, 11.977], [0.656, 7.27, 12.244], [3.784, 6.332, 9.945], [9.373, 4.337, 9.925], [5.31, 1.259, 6.982], [0.48, 10.253, 5.327], [5.322, 0.466, 11.079], [3.064, 2.584, 8.549], [1.299, 10.384, 9.845], [4.682, 6.882, 12.274], [2.675, 5.5, 9.184], [3.512, 7.197, 11.27], [9.908, 6.068, 14.85], [3.778, 0.431, 16.612], [3.646, 2.833, 19.589], [1.971, 9.4, 21.889], [10.364, 9.51, 16.215], [7.198, 9.612, 18.318], [5.4, 5.563, 18.051], [8.97, 9.4, 21.887], [3.737, 9.594, 18.311], [2.011, 6.938, 19.53], [3.722, 9.074, 23.701], [2.106, 5.558, 18.022], [1.618, 3.006, 17.74], [3.734, 2.937, 16.503], [1.967, 1.428, 21.687], [0.131, 4.474, 17.985], [8.854, 5.672, 18.03], [3.727, 5.512, 20.04], [5.47, 4.148, 21.887], [7.25, 2.91, 19.838], [8.971, 4.152, 21.89], [5.444, 6.96, 19.541], [5.407, 8.492, 18.056], [3.72, 1.381, 23.641], [0.219, 6.633, 23.652], [3.722, 0.013, 22.171], [6.073, 6.68, 14.585], [7.221, 6.632, 23.647], [1.972, 4.152, 21.886], [0.214, 5.566, 19.878], [7.155, 0.336, 20.083], [3.765, 0.293, 19.956], [5.556, 1.762, 19.652], [0.223, 3.822, 23.7], [7.251, 8.076, 19.713], [5.47, 7.928, 23.277], [0.22, 0.015, 22.172], [7.254, 4.341, 18.239], [7.219, 3.822, 23.702], [0.185, 2.93, 19.84], [0.22, 9.076, 23.7], [8.968, 1.428, 21.69], [2.033, 8.49, 18.034], [3.749, 4.301, 18.188], [5.63, 3.019, 17.975], [8.996, 0.325, 18.26], [8.98, 1.82, 19.578], [8.98, 6.917, 19.582], [8.97, 7.928, 23.278], [8.972, 6.679, 21.693], [3.722, 6.632, 23.649], [5.47, 2.676, 23.277], [5.468, 1.427, 21.691], [0.22, 1.382, 23.644], [1.809, 1.839, 19.62], [7.219, 9.073, 23.702], [3.679, 8.229, 14.43], [5.468, 6.675, 21.694], [7.124, 4.306, 15.994], [8.97, 2.677, 23.276], [1.97, 7.929, 23.281], [1.751, 0.557, 18.012], [7.208, 5.55, 20.009], [0.221, 5.267, 22.178], [5.471, 9.398, 21.885], [3.721, 5.266, 22.176], [7.221, 1.381, 23.648], [0.266, 9.602, 18.404], [7.221, 5.264, 22.175], [1.969, 6.679, 21.696], [1.971, 2.677, 23.273], [7.222, 0.015, 22.174], [3.72, 3.823, 23.701], [3.717, 8.044, 19.837], [5.114, 1.715, 16.698], [2.999, 6.126, 14.409], [1.772, 1.442, 15.026], [7.144, 5.398, 14.514], [5.269, 7.832, 13.612], [0.436, 6.867, 13.824], [6.685, 3.76, 13.634], [9.084, 8.294, 17.958], [2.377, 3.612, 14.474], [9.743, 0.768, 15.072], [6.287, 1.786, 15.454], [5.727, 0.555, 18.031], [8.974, 3.169, 17.977], [0.297, 0.333, 20.081], [2.696, 10.047, 14.541], [2.394, 1.685, 16.685], [0.236, 8.094, 19.801]]}, "structure_after_r2SCAN": {"cell_angstrom": [10.5, 10.5, 29.0], "elements": "Si O O O O Si Si O O O Si O Si O O Si Si O Si Si O O O O O O O Si O O Si O O O O O O O Si O Si Si O O Si O Si O O O O Si O O O O Si O O O Si O O Si O O Si O O Si Si Si O O O O Hf O O Hf Hf O O O O O Hf O O O O O Hf O O O Hf O O O O O O Hf O O Hf Hf Hf O O O O O Hf O O Hf Hf Hf O O Hf O O Hf O O O O Hf Hf O O Hf O Hf O Hf Hf O Hf Hf O O Al Hg O Al Al O O O Hg Hg O O O O Hg Al O", "tags": "111110100100100011010101010011010011110010011010100100100001111001011011112111211211121112121122212211112122121221111112222221212122112222122222111111111111111111", "positions_angstrom": [[7.359, 3.232, 14.945], [6.065, 9.308, 12.801], [3.19, 8.807, 10.757], [9.606, 0.427, 13.091], [8.924, 2.915, 14.745], [1.683, 9.349, 6.021], [10.249, 5.951, 9.913], [3.358, 4.165, 8.616], [4.925, 0.256, 5.778], [9.06, 7.53, 15.505], [9.61, 0.079, 6.205], [5.833, 0.377, 8.245], [4.115, 1.481, 11.337], [0.012, 7.313, 8.897], [5.95, 8.423, 5.449], [5.747, 9.278, 8.515], [8.454, 3.064, 9.936], [3.514, 2.017, 9.975], [7.364, 8.308, 6.293], [6.428, 3.004, 12.203], [2.105, 6.207, 7.864], [0.166, 5.409, 15.918], [8.967, 1.576, 6.027], [8.777, 5.651, 13.887], [4.511, 8.769, 7.57], [5.854, 8.854, 10.068], [7.072, 8.589, 7.876], [4.584, 9.181, 5.976], [9.232, 2.036, 10.928], [2.854, 0.588, 11.971], [1.116, 0.447, 8.326], [4.799, 2.722, 12.194], [8.209, 4.13, 6.717], [3.106, 8.949, 5.298], [7.696, 9.768, 16.176], [10.062, 6.719, 11.347], [7.042, 3.452, 10.746], [7.88, 10.254, 11.134], [8.014, 2.541, 6.949], [8.266, 6.064, 8.618], [9.049, 8.926, 16.223], [0.682, 6.831, 7.492], [0.907, 7.991, 6.414], [0.944, 9.056, 12.063], [6.319, 9.803, 11.318], [1.533, 2.036, 8.311], [8.571, 0.96, 11.991], [8.243, 2.182, 8.521], [1.247, 5.216, 9.972], [2.145, 10.183, 7.333], [6.48, 2.259, 6.541], [2.035, 9.87, 11.153], [10.131, 0.107, 7.762], [10.202, 5.732, 6.836], [7.302, 1.739, 12.693], [7.892, 6.78, 6.124], [8.597, 5.654, 7.068], [3.987, 2.076, 7.351], [8.492, 9.428, 5.885], [2.137, 6.774, 11.978], [0.691, 7.441, 12.272], [3.763, 6.336, 9.982], [9.339, 4.481, 9.808], [5.31, 1.259, 6.982], [0.48, 10.253, 5.327], [5.388, 0.596, 11.034], [3.064, 2.584, 8.549], [1.29, 10.439, 9.853], [4.685, 7.06, 12.287], [2.675, 5.5, 9.184], [3.519, 7.285, 11.261], [9.896, 6.307, 14.821], [3.862, 0.782, 16.481], [3.732, 3.226, 19.468], [2.073, 9.822, 21.784], [10.418, 9.849, 16.023], [7.267, 9.989, 18.211], [5.513, 5.931, 17.947], [9.072, 9.822, 21.782], [3.819, 9.97, 18.234], [2.107, 7.314, 19.426], [3.824, 9.496, 23.596], [2.188, 5.91, 17.913], [1.682, 3.333, 17.631], [3.814, 3.289, 16.384], [2.069, 1.849, 21.582], [0.218, 4.802, 17.963], [8.96, 6.023, 17.963], [3.831, 5.921, 19.908], [5.572, 4.57, 21.782], [7.338, 3.31, 19.742], [9.073, 4.574, 21.785], [5.542, 7.347, 19.436], [5.502, 8.868, 17.948], [3.822, 1.803, 23.536], [0.321, 7.055, 23.547], [3.824, 0.435, 22.066], [6.053, 6.949, 14.612], [7.323, 7.054, 23.542], [2.074, 4.574, 21.78], [0.325, 5.969, 19.79], [7.292, 0.742, 19.942], [3.868, 0.696, 19.853], [5.638, 2.152, 19.552], [0.325, 4.244, 23.595], [7.357, 8.482, 19.595], [5.572, 8.349, 23.172], [0.322, 0.437, 22.066], [7.346, 4.711, 18.175], [7.321, 4.244, 23.597], [0.267, 3.339, 19.721], [0.322, 9.497, 23.595], [9.07, 1.85, 21.585], [2.108, 8.847, 17.912], [3.859, 4.69, 18.077], [5.717, 3.386, 17.862], [9.108, 0.722, 18.07], [9.062, 2.187, 19.464], [9.077, 7.302, 19.494], [9.072, 8.35, 23.173], [9.074, 7.101, 21.588], [3.824, 7.054, 23.544], [5.572, 3.098, 23.172], [5.57, 1.849, 21.586], [0.322, 1.804, 23.538], [1.899, 2.23, 19.525], [7.321, 9.495, 23.596], [3.63, 8.483, 14.419], [5.57, 7.097, 21.588], [7.211, 4.593, 15.872], [9.073, 3.098, 23.171], [2.072, 8.351, 23.176], [1.883, 0.899, 17.94], [7.296, 5.962, 19.902], [0.323, 5.689, 22.073], [5.574, 9.82, 21.78], [3.823, 5.687, 22.071], [7.323, 1.802, 23.543], [0.371, 9.969, 18.326], [7.323, 5.686, 22.07], [2.071, 7.101, 21.591], [2.073, 3.098, 23.168], [7.324, 0.436, 22.069], [3.822, 4.244, 23.596], [3.806, 8.446, 19.718], [5.178, 2.071, 16.602], [2.939, 6.412, 14.547], [1.728, 1.734, 14.996], [7.137, 5.695, 14.428], [5.218, 8.057, 13.62], [0.453, 7.112, 13.838], [6.697, 4.022, 13.52], [9.203, 8.667, 17.854], [2.246, 3.904, 14.417], [9.665, 1.131, 15.217], [6.398, 2.064, 15.385], [5.79, 0.921, 17.937], [9.045, 3.51, 17.858], [0.362, 0.742, 19.956], [2.609, 10.293, 14.564], [2.483, 2.031, 16.602], [0.333, 8.498, 19.716]]}, "run_times": ["melt and quench of 2 cells with the learned potential PET-MAD, 64 runs (162 atoms): 2,296 to 6,358 s each on 4 vCPUs (AMD EPYC, Intel Xeon).", "r²SCAN relaxation, 126 runs (162 atoms): 115 to 1,462 s each on 16 vCPUs (AMD EPYC, Intel Xeon).", "HSE06 single point, 4 runs (162 atoms): 617 to 666 s each on 16 vCPUs (AMD EPYC)."]}